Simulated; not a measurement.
{"material": "TiAl on Si(001)", "family": "metallic compounds on silicon and germanium", "design": {"semiconductor": "Si", "face": "(001)", "contact": "TiAl"}, "name": "TiAl on Si(001)", "semiconductor": "Si", "semiconductor_face": "(001)", "contact": "TiAl", "contact_structure": "L1₀", "contact_space_group": "P4/mmm", "spin": "none, so any magnetic order is left out", "terminating_element": null, "segregated_element": null, "method": "Periodic cells of alternating semiconductor and contact, each with two interfaces and its own orientation of the contact, which takes the strain. The learned potential PET-MAD chose each cell's endings and arrangement. Our DFT code then relaxed all but the semiconductor's middle in r²SCAN (PAW, 480 eV). A barrier joins r²SCAN's Fermi level to the bulk's HSE06 band edges through the electrostatic potential in that middle, with spin–orbit coupling in the valence edge. It and the interface energy are means of the cell's two interfaces. The interface energy is against the bulk semiconductor and the strained contact, whose strain energy is the learned potential's, at the chemical potentials given, and against the pure element for any added atoms. A relaxation has settled once its forces are under 0.12 eV/Å and the next step promises under 0.03 eV, or once they are under 0.35 eV/Å and two steps have gained under 0.03 eV.", "check_against_measurements": {"summary": "This method failed its comparison with measurements on such contacts. Against published barriers of 12 compound contacts on Si and Ge, half of them sputtered nitrides and most with one reading, it was 0.30 eV off (root mean square). The difference between two contacts was 0.36 eV off, which is worse than the 0.26 eV of predicting none, and had the right sign in only 7 of 18 pairs that differ by 0.2 eV or more. Three of the nitrides, including the worst miss, had an amorphous layer at the interface, which the calculation lacks, but it fails without them too. SiGe and interface energies are unchecked. So these values are this method's, and aren't known to be a real contact's.", "properties": {}}, "notes": ["every interface is clean and at 0 K; the search lets the outer 3 to 4 Å of each crystal mix, which for a reactive metal can take up most or all of the contact, as that may be only 11 Å thick", "the search is short and can miss the lowest arrangement, and the barriers have no image lowering or band bending", "the k-mesh is shifted to leave out the zone's centre, so states at a band's very edge aren't sampled; a negative barrier means that the Fermi level lies in the band, and its size is rough", "VASP supplied the band edges' small steps from the k-mesh to the true extrema, and the spin–orbit shift"], "caution": "Some of these results are doubtful; see the notes after them.", "electron_barrier_eV": 0.3, "hole_barrier_eV": 0.82, "hse06_band_gap_eV": 1.12, "interface_energy_J_per_m2": 0.31, "values_are": "means over the cells", "cells_without_a_result": 0, "barrier_standard_error_eV": 0.07, "barrier_standard_error_is": "from the 0.14 eV by which such a contact's cells usually scatter", "chemical_potentials_against_the_elements_eV": {"Si": 0.0, "Ti": -0.45, "Al": -0.45}, "cells": [{"contact_face": "(110)", "contact_strains_percent": [2.6, -5.4], "area_angstrom2": 88.8, "formula": "Al32Si98Ti43", "electron_barrier_eV": 0.33, "hole_barrier_eV": 0.79, "interface_energy_J_per_m2": 0.21, "rough_electron_barriers_at_the_semiconductors_upper_and_lower_faces_from_the_field_in_its_middle_eV": [0.47, 0.18], "depth_of_the_deepest_atom_whose_bonding_differs_from_the_bulks_angstrom": 5.5, "k_mesh": [4, 2, 1], "largest_force_eV_per_angstrom": 0.049, "relaxation_settled": true, "thickest_mixed_layer_angstrom": 1.7, "contact_atoms": 75, "contact_atoms_over_3.6_angstrom_from_the_semiconductors": 42, "structure_from_the_learned_potential": {"lattice_angstrom": [[7.693, 0.0, 0.0], [0.0, 11.539, 0.0], [3.822, 4.593, 34.455]], "species": ["Ti", "Ti", "Ti", "Ti", "Ti", "Ti", "Ti", "Ti", "Al", "Al", "Al", "Al", "Al", "Al", "Al", "Al", "Ti", "Ti", "Ti", "Ti", "Ti", "Ti", "Ti", "Ti", "Si", "Si", "Si", "Si", "Si", "Si", "Ti", "Ti", "Si", "Si", "Si", "Si", "Si", "Si", "Si", "Si", "Si", "Si", "Si", "Si", "Si", "Si", "Si", "Si", "Si", "Si", "Si", "Si", "Si", "Si", "Si", "Si", "Si", "Si", "Si", "Si", "Si", "Si", "Si", "Si", "Si", "Si", "Si", "Si", "Si", "Si", "Si", "Si", "Si", "Si", "Si", "Si", "Si", "Si", "Si", "Si", "Si", "Si", "Si", "Si", "Si", "Si", "Si", "Si", "Si", "Si", "Si", "Si", "Si", "Si", "Si", "Si", "Si", "Si", "Si", "Si", "Si", "Si", "Si", "Si", "Si", "Si", "Si", "Si", "Si", "Si", "Ti", "Si", "Si", "Si", "Si", "Si", "Si", "Si", "Si", "Si", "Si", "Si", "Si", "Si", "Si", "Ti", "Ti", "Ti", "Ti", "Ti", "Ti", "Ti", "Ti", "Al", "Al", "Al", "Al", "Al", "Al", "Al", "Al", "Ti", "Ti", "Ti", "Ti", "Ti", "Ti", "Ti", "Ti", "Al", "Al", "Al", "Al", "Al", "Al", "Al", "Al", "Ti", "Ti", "Ti", "Ti", "Ti", "Ti", "Ti", "Ti", "Al", "Al", "Al", "Al", "Al", "Al", "Al", "Al"], "cartesian_positions_angstrom": [[1.941, 9.127, -14.343], [5.786, 9.127, -14.343], [1.939, 6.278, -14.328], [5.788, 6.277, -14.328], [5.787, 0.493, -14.307], [1.94, 0.493, -14.307], [5.786, 3.364, -14.291], [1.941, 3.364, -14.291], [3.863, 10.596, -12.96], [3.862, 4.804, -12.947], [7.709, 4.802, -12.947], [7.709, 10.595, -12.96], [3.862, 1.927, -12.884], [7.708, 1.928, -12.884], [7.709, 7.702, -12.839], [3.862, 7.7, -12.84], [1.94, 9.135, -11.478], [5.785, 6.26, -11.472], [1.938, 6.26, -11.472], [5.785, 9.135, -11.478], [5.785, 3.391, -11.364], [1.94, 3.391, -11.364], [1.938, 0.459, -11.373], [5.787, 0.459, -11.372], [3.862, 10.388, -10.377], [7.708, 10.386, -10.377], [7.707, 5.012, -10.368], [3.86, 5.014, -10.368], [3.864, 1.926, -10.237], [7.71, 1.928, -10.237], [3.865, 7.699, -9.679], [0.018, 7.698, -9.679], [5.783, 5.798, -8.886], [5.787, 9.598, -8.894], [1.941, 9.598, -8.894], [1.937, 5.798, -8.886], [5.79, 1.929, -8.808], [1.943, 1.929, -8.808], [5.768, 7.7, -7.454], [1.921, 7.7, -7.455], [1.929, 11.504, -7.496], [5.776, 11.505, -7.496], [5.773, 3.889, -7.492], [1.929, 3.889, -7.493], [3.851, -0.003, -6.132], [3.849, 3.851, -6.13], [3.843, 7.694, -6.088], [0.005, -0.003, -6.133], [0.004, 3.851, -6.131], [-0.003, 7.694, -6.088], [3.846, 1.923, -4.76], [3.846, 5.77, -4.76], [3.846, 9.616, -4.76], [0.0, 1.923, -4.76], [0.0, 5.77, -4.76], [0.0, 9.616, -4.76], [5.77, 9.616, -3.4], [5.77, 1.923, -3.4], [5.77, 5.77, -3.4], [1.923, 9.616, -3.4], [1.923, 1.923, -3.4], [1.923, 5.77, -3.4], [5.77, 11.539, -2.04], [5.77, 3.846, -2.04], [5.77, 7.693, -2.04], [1.923, 11.539, -2.04], [1.923, 3.846, -2.04], [1.923, 7.693, -2.04], [0.0, 7.693, -0.68], [0.0, 0.0, -0.68], [0.0, 3.846, -0.68], [3.846, 7.693, -0.68], [3.846, 0.0, -0.68], [3.846, 3.846, -0.68], [0.0, 9.616, 0.68], [0.0, 1.923, 0.68], [0.0, 5.77, 0.68], [3.846, 9.616, 0.68], [3.846, 1.923, 0.68], [3.846, 5.77, 0.68], [1.923, 5.77, 2.04], [1.923, 9.616, 2.04], [1.923, 1.923, 2.04], [5.77, 5.77, 2.04], [5.77, 9.616, 2.04], [5.77, 1.923, 2.04], [1.923, 7.693, 3.4], [1.923, 11.539, 3.4], [1.923, 3.846, 3.4], [5.77, 7.693, 3.4], [5.77, 11.539, 3.4], [5.77, 3.846, 3.4], [3.846, 3.846, 4.76], [3.846, 7.693, 4.76], [3.846, 0.0, 4.76], [0.0, 3.846, 4.76], [0.0, 7.693, 4.76], [0.0, 0.0, 4.76], [3.843, 5.767, 6.13], [3.85, 9.617, 6.155], [3.844, 1.924, 6.059], [7.689, 5.76, 6.132], [7.698, 9.617, 6.153], [7.685, 1.925, 6.098], [2.018, 1.921, 7.462], [5.662, 1.914, 7.47], [5.758, 5.787, 7.489], [1.927, 5.793, 7.494], [1.93, 9.605, 7.539], [5.773, 9.598, 7.538], [7.687, 2.062, 8.773], [1.921, 3.874, 8.898], [5.759, 3.876, 8.9], [5.812, 7.634, 8.955], [1.902, 7.647, 8.958], [5.782, 0.023, 8.956], [1.906, 0.032, 8.956], [3.841, 6.792, 10.327], [3.838, 0.842, 10.326], [7.683, 6.507, 10.346], [3.836, 3.371, 10.324], [7.683, 4.012, 10.407], [7.684, 0.346, 10.499], [3.837, 9.26, 10.565], [7.685, 9.479, 10.565], [6.032, 2.193, 11.354], [1.646, 2.193, 11.356], [2.132, 5.064, 11.465], [5.543, 5.062, 11.468], [5.867, 7.953, 11.536], [1.808, 7.952, 11.538], [5.591, 10.818, 11.56], [2.084, 10.818, 11.562], [3.836, 3.554, 12.974], [7.684, 3.71, 12.985], [3.837, 0.83, 12.994], [7.682, 6.456, 13.002], [3.838, 6.583, 13.04], [7.683, 0.691, 13.046], [7.684, 9.454, 13.095], [3.838, 9.347, 13.116], [1.914, 2.202, 14.359], [5.763, 2.202, 14.36], [1.927, 5.084, 14.394], [5.75, 5.083, 14.394], [1.897, 7.953, 14.461], [5.78, 7.953, 14.462], [5.744, 10.855, 14.463], [1.932, 10.854, 14.463], [3.838, 6.521, 15.858], [7.684, 6.507, 15.858], [3.838, 9.395, 15.884], [7.684, 9.413, 15.882], [3.838, 0.778, 15.839], [7.684, 0.77, 15.837], [3.838, 3.637, 15.819], [7.685, 3.642, 15.814], [5.763, 7.958, 17.302], [1.914, 7.958, 17.302], [5.763, 10.854, 17.288], [1.915, 10.854, 17.288], [5.762, 2.203, 17.251], [1.916, 2.203, 17.251], [5.763, 5.081, 17.27], [1.914, 5.081, 17.27], [3.838, 6.52, 18.723], [7.685, 6.518, 18.723], [3.838, 9.401, 18.717], [7.685, 9.403, 18.718], [3.838, 0.764, 18.691], [7.685, 0.762, 18.691], [3.838, 3.646, 18.69], [7.685, 3.647, 18.69]]}, "structure_relaxed_in_r2scan": {"lattice_angstrom": [[7.693, 0.0, 0.0], [0.0, 11.539, 0.0], [3.837, 4.56, 34.476]], "species": ["Ti", "Ti", "Ti", "Ti", "Ti", "Ti", "Ti", "Ti", "Al", "Al", "Al", "Al", "Al", "Al", "Al", "Al", "Ti", "Ti", "Ti", "Ti", "Ti", "Ti", "Ti", "Ti", "Si", "Si", "Si", "Si", "Si", "Si", "Ti", "Ti", "Si", "Si", "Si", "Si", "Si", "Si", "Si", "Si", "Si", "Si", "Si", "Si", "Si", "Si", "Si", "Si", "Si", "Si", "Si", "Si", "Si", "Si", "Si", "Si", "Si", "Si", "Si", "Si", "Si", "Si", "Si", "Si", "Si", "Si", "Si", "Si", "Si", "Si", "Si", "Si", "Si", "Si", "Si", "Si", "Si", "Si", "Si", "Si", "Si", "Si", "Si", "Si", "Si", "Si", "Si", "Si", "Si", "Si", "Si", "Si", "Si", "Si", "Si", "Si", "Si", "Si", "Si", "Si", "Si", "Si", "Si", "Si", "Si", "Si", "Si", "Si", "Si", "Si", "Ti", "Si", "Si", "Si", "Si", "Si", "Si", "Si", "Si", "Si", "Si", "Si", "Si", "Si", "Si", "Ti", "Ti", "Ti", "Ti", "Ti", "Ti", "Ti", "Ti", "Al", "Al", "Al", "Al", "Al", "Al", "Al", "Al", "Ti", "Ti", "Ti", "Ti", "Ti", "Ti", "Ti", "Ti", "Al", "Al", "Al", "Al", "Al", "Al", "Al", "Al", "Ti", "Ti", "Ti", "Ti", "Ti", "Ti", "Ti", "Ti", "Al", "Al", "Al", "Al", "Al", "Al", "Al", "Al"], "cartesian_positions_angstrom": [[1.928, 9.126, -14.357], [5.78, 9.126, -14.357], [1.931, 6.261, -14.352], [5.776, 6.261, -14.352], [5.777, 0.483, -14.296], [1.93, 0.483, -14.296], [5.777, 3.364, -14.29], [1.93, 3.364, -14.29], [3.854, 10.559, -12.967], [3.854, 4.827, -12.963], [7.7, 4.824, -12.963], [7.7, 10.558, -12.967], [3.854, 1.922, -12.882], [7.7, 1.921, -12.882], [7.7, 7.694, -12.88], [3.853, 7.692, -12.88], [1.93, 9.106, -11.504], [5.777, 6.274, -11.504], [1.928, 6.274, -11.504], [5.776, 9.106, -11.504], [5.775, 3.411, -11.396], [1.931, 3.411, -11.396], [1.928, 0.43, -11.402], [5.778, 0.43, -11.402], [3.852, 10.392, -10.396], [7.699, 10.39, -10.393], [7.699, 4.99, -10.389], [3.852, 4.991, -10.388], [3.852, 1.918, -10.316], [7.699, 1.921, -10.316], [3.851, 7.693, -9.708], [0.004, 7.692, -9.709], [5.771, 5.78, -8.939], [5.773, 9.602, -8.939], [1.926, 9.602, -8.939], [1.928, 5.779, -8.939], [5.774, 1.924, -8.849], [1.928, 1.923, -8.849], [5.763, 7.692, -7.476], [1.917, 7.691, -7.476], [1.926, 11.492, -7.513], [5.772, 11.493, -7.513], [5.772, 3.891, -7.51], [1.925, 3.891, -7.51], [3.848, -0.008, -6.134], [3.848, 3.855, -6.133], [3.841, 7.692, -6.103], [0.002, -0.008, -6.135], [0.001, 3.855, -6.133], [-0.006, 7.693, -6.103], [3.846, 1.923, -4.76], [3.846, 5.77, -4.76], [3.846, 9.616, -4.76], [0.0, 1.923, -4.76], [0.0, 5.77, -4.76], [0.0, 9.616, -4.76], [5.77, 9.616, -3.4], [5.77, 1.923, -3.4], [5.77, 5.77, -3.4], [1.923, 9.616, -3.4], [1.923, 1.923, -3.4], [1.923, 5.77, -3.4], [5.77, 11.539, -2.04], [5.77, 3.846, -2.04], [5.77, 7.693, -2.04], [1.923, 11.539, -2.04], [1.923, 3.846, -2.04], [1.923, 7.693, -2.04], [0.0, 7.693, -0.68], [0.0, 0.0, -0.68], [0.0, 3.846, -0.68], [3.846, 7.693, -0.68], [3.846, 0.0, -0.68], [3.846, 3.846, -0.68], [0.0, 9.616, 0.68], [0.0, 1.923, 0.68], [0.0, 5.77, 0.68], [3.846, 9.616, 0.68], [3.846, 1.923, 0.68], [3.846, 5.77, 0.68], [1.923, 5.77, 2.04], [1.923, 9.616, 2.04], [1.923, 1.923, 2.04], [5.77, 5.77, 2.04], [5.77, 9.616, 2.04], [5.77, 1.923, 2.04], [1.923, 7.693, 3.4], [1.923, 11.539, 3.4], [1.923, 3.846, 3.4], [5.77, 7.693, 3.4], [5.77, 11.539, 3.4], [5.77, 3.846, 3.4], [3.846, 3.846, 4.76], [3.846, 7.693, 4.76], [3.846, 0.0, 4.76], [0.0, 3.846, 4.76], [0.0, 7.693, 4.76], [0.0, 0.0, 4.76], [3.847, 5.769, 6.147], [3.847, 9.622, 6.14], [3.847, 1.926, 6.07], [7.694, 5.762, 6.162], [7.693, 9.621, 6.14], [7.693, 1.92, 6.078], [2.003, 1.907, 7.457], [5.69, 1.907, 7.457], [5.753, 5.793, 7.549], [1.941, 5.793, 7.549], [1.928, 9.633, 7.528], [5.765, 9.634, 7.528], [7.693, 2.05, 8.797], [1.935, 3.862, 8.963], [5.757, 3.861, 8.963], [5.755, 7.713, 8.956], [1.933, 7.713, 8.956], [5.757, 0.012, 8.975], [1.935, 0.012, 8.974], [3.845, 6.639, 10.411], [3.845, 0.836, 10.374], [7.692, 6.436, 10.45], [3.845, 3.345, 10.387], [7.692, 3.962, 10.442], [7.691, 0.316, 10.512], [3.845, 9.213, 10.46], [7.691, 9.392, 10.484], [6.033, 2.154, 11.377], [1.656, 2.154, 11.377], [2.12, 5.019, 11.551], [5.57, 5.018, 11.552], [5.857, 7.909, 11.509], [1.833, 7.908, 11.508], [5.589, 10.789, 11.539], [2.1, 10.789, 11.539], [3.844, 3.506, 12.988], [7.691, 3.676, 13.015], [3.844, 0.772, 12.993], [7.691, 6.433, 13.039], [3.845, 6.546, 13.054], [7.691, 0.636, 13.036], [7.691, 9.402, 13.049], [3.845, 9.301, 13.067], [1.92, 2.157, 14.372], [5.768, 2.157, 14.372], [1.949, 5.038, 14.431], [5.739, 5.038, 14.431], [1.914, 7.917, 14.44], [5.775, 7.917, 14.441], [5.754, 10.812, 14.445], [1.934, 10.811, 14.445], [3.844, 6.49, 15.878], [7.691, 6.47, 15.868], [3.844, 9.354, 15.871], [7.69, 9.37, 15.87], [3.844, 0.73, 15.842], [7.69, 0.72, 15.838], [3.844, 3.586, 15.855], [7.69, 3.601, 15.837], [5.768, 7.923, 17.308], [1.919, 7.923, 17.308], [5.768, 10.81, 17.287], [1.919, 10.81, 17.287], [5.768, 2.16, 17.266], [1.92, 2.16, 17.266], [5.773, 5.042, 17.297], [1.915, 5.042, 17.297], [3.844, 6.483, 18.734], [7.69, 6.481, 18.736], [3.844, 9.358, 18.722], [7.69, 9.363, 18.72], [3.844, 0.721, 18.704], [7.69, 0.716, 18.704], [3.844, 3.604, 18.709], [7.69, 3.607, 18.712]]}}, {"contact_face": "(110)", "contact_strains_percent": [0.4, -3.2], "area_angstrom2": 44.4, "formula": "Al16Si46Ti23", "electron_barrier_eV": 0.36, "hole_barrier_eV": 0.76, "interface_energy_J_per_m2": 0.4, "rough_electron_barriers_at_the_semiconductors_upper_and_lower_faces_from_the_field_in_its_middle_eV": [0.5, 0.22], "depth_of_the_deepest_atom_whose_bonding_differs_from_the_bulks_angstrom": 5.5, "k_mesh": [6, 4, 1], "largest_force_eV_per_angstrom": 0.069, "relaxation_settled": true, "thickest_mixed_layer_angstrom": 2.2, "contact_atoms": 39, "contact_atoms_over_3.6_angstrom_from_the_semiconductors": 20, "structure_from_the_learned_potential": {"lattice_angstrom": [[3.846, 3.846, 0.0], [-7.693, 3.846, 0.0], [-4.2, 1.363, 33.385]], "species": ["Ti", "Ti", "Ti", "Ti", "Al", "Al", "Al", "Al", "Ti", "Ti", "Ti", "Ti", "Si", "Si", "Si", "Si", "Ti", "Si", "Si", "Si", "Si", "Si", "Si", "Si", "Si", "Si", "Si", "Si", "Si", "Si", "Si", "Si", "Si", "Si", "Si", "Si", "Si", "Si", "Si", "Si", "Si", "Si", "Si", "Si", "Si", "Si", "Si", "Si", "Si", "Si", "Si", "Si", "Si", "Ti", "Ti", "Si", "Si", "Si", "Si", "Si", "Si", "Ti", "Ti", "Ti", "Ti", "Al", "Al", "Al", "Al", "Ti", "Ti", "Ti", "Ti", "Al", "Al", "Al", "Al", "Ti", "Ti", "Ti", "Ti", "Al", "Al", "Al", "Al"], "cartesian_positions_angstrom": [[0.175, 5.679, -13.374], [-6.566, 4.724, -13.304], [-4.622, 6.631, -13.329], [-1.74, 3.752, -13.288], [-4.162, 4.249, -11.973], [0.669, 3.259, -11.958], [-2.25, 6.166, -11.942], [-1.251, 1.341, -11.947], [0.151, 5.682, -10.622], [-1.723, 3.713, -10.252], [-6.552, 4.697, -10.306], [3.069, 2.796, -10.416], [-4.128, 4.223, -9.442], [0.702, 3.31, -9.382], [-1.354, 1.343, -9.326], [-2.233, 6.062, -9.286], [0.125, 5.75, -8.015], [-1.896, 3.854, -7.564], [-5.802, 3.886, -7.624], [1.949, 3.884, -7.408], [-3.849, 3.886, -6.174], [3.894, 3.828, -6.124], [-0.026, 3.839, -6.089], [-3.846, 5.77, -4.76], [0.0, 1.923, -4.76], [0.0, 5.77, -4.76], [-1.923, 1.923, -3.4], [-1.923, 5.77, -3.4], [1.923, 1.923, -3.4], [-1.923, 3.846, -2.04], [-5.77, 3.846, -2.04], [1.923, 3.846, -2.04], [3.846, 3.846, -0.68], [0.0, 3.846, -0.68], [-3.846, 3.846, -0.68], [0.0, 1.923, 0.68], [0.0, 5.77, 0.68], [-3.846, 5.77, 0.68], [-1.923, 5.77, 2.04], [1.923, 1.923, 2.04], [-1.923, 1.923, 2.04], [-5.77, 3.846, 3.4], [1.923, 3.846, 3.4], [-1.923, 3.846, 3.4], [0.0, 3.846, 4.76], [-3.846, 3.846, 4.76], [0.0, 0.0, 4.76], [-5.741, 5.413, 7.142], [0.008, 5.768, 6.196], [-3.716, 5.769, 6.09], [-0.145, 1.922, 6.108], [-1.971, 1.726, 7.705], [-1.913, 5.868, 7.65], [0.233, 3.456, 8.252], [-7.144, 4.076, 8.741], [2.427, 2.181, 9.305], [-2.163, 3.799, 8.888], [-1.608, 6.587, 10.346], [-0.614, 1.826, 10.384], [-3.601, 4.606, 10.506], [1.351, 3.891, 10.469], [-3.98, 7.042, 11.459], [-3.081, 2.294, 11.521], [-1.106, 4.165, 11.394], [-5.934, 5.112, 11.605], [-0.654, 1.772, 13.005], [-1.612, 6.563, 13.014], [-3.523, 4.641, 13.063], [1.27, 3.697, 13.029], [-4.023, 7.043, 14.384], [-3.049, 2.235, 14.412], [-1.129, 4.163, 14.385], [-5.951, 5.122, 14.437], [-3.537, 4.638, 15.826], [1.266, 3.682, 15.824], [-1.615, 6.561, 15.814], [-0.656, 1.76, 15.817], [-1.136, 4.158, 17.222], [-4.021, 7.043, 17.213], [-3.061, 2.235, 17.24], [-5.945, 5.119, 17.249], [-3.54, 4.634, 18.642], [1.262, 3.679, 18.646], [-1.614, 6.561, 18.644], [-0.659, 1.758, 18.637]]}, "structure_relaxed_in_r2scan": {"lattice_angstrom": [[3.846, 3.846, 0.0], [-7.693, 3.846, 0.0], [-4.178, 1.349, 33.476]], "species": ["Ti", "Ti", "Ti", "Ti", "Al", "Al", "Al", "Al", "Ti", "Ti", "Ti", "Ti", "Si", "Si", "Si", "Si", "Ti", "Si", "Si", "Si", "Si", "Si", "Si", "Si", "Si", "Si", "Si", "Si", "Si", "Si", "Si", "Si", "Si", "Si", "Si", "Si", "Si", "Si", "Si", "Si", "Si", "Si", "Si", "Si", "Si", "Si", "Si", "Si", "Si", "Si", "Si", "Si", "Si", "Ti", "Ti", "Si", "Si", "Si", "Si", "Si", "Si", "Ti", "Ti", "Ti", "Ti", "Al", "Al", "Al", "Al", "Ti", "Ti", "Ti", "Ti", "Al", "Al", "Al", "Al", "Ti", "Ti", "Ti", "Ti", "Al", "Al", "Al", "Al"], "cartesian_positions_angstrom": [[0.187, 5.674, -13.43], [-6.562, 4.728, -13.319], [-4.607, 6.627, -13.383], [-1.726, 3.747, -13.282], [-4.153, 4.254, -11.995], [0.681, 3.253, -11.986], [-2.237, 6.166, -11.97], [-1.238, 1.347, -11.979], [0.177, 5.687, -10.693], [-1.698, 3.719, -10.212], [-6.535, 4.684, -10.307], [3.083, 2.799, -10.476], [-4.111, 4.226, -9.471], [0.736, 3.31, -9.406], [-1.319, 1.325, -9.364], [-2.245, 6.067, -9.326], [0.144, 5.694, -8.117], [-1.897, 3.826, -7.563], [-5.772, 3.871, -7.629], [1.937, 3.867, -7.412], [-3.844, 3.878, -6.165], [3.902, 3.823, -6.142], [-0.027, 3.846, -6.071], [-3.846, 5.77, -4.76], [0.0, 1.923, -4.76], [0.0, 5.77, -4.76], [-1.923, 1.923, -3.4], [-1.923, 5.77, -3.4], [1.923, 1.923, -3.4], [-1.923, 3.846, -2.04], [-5.77, 3.846, -2.04], [1.923, 3.846, -2.04], [3.846, 3.846, -0.68], [0.0, 3.846, -0.68], [-3.846, 3.846, -0.68], [0.0, 1.923, 0.68], [0.0, 5.77, 0.68], [-3.846, 5.77, 0.68], [-1.923, 5.77, 2.04], [1.923, 1.923, 2.04], [-1.923, 1.923, 2.04], [-5.77, 3.846, 3.4], [1.923, 3.846, 3.4], [-1.923, 3.846, 3.4], [0.0, 3.846, 4.76], [-3.846, 3.846, 4.76], [0.0, 0.0, 4.76], [-5.729, 5.355, 7.194], [-0.001, 5.798, 6.178], [-3.745, 5.766, 6.065], [-0.141, 1.92, 6.121], [-1.989, 1.711, 7.721], [-1.933, 5.977, 7.587], [0.237, 3.357, 8.391], [-6.981, 4.088, 8.932], [2.526, 2.267, 9.319], [-2.168, 3.914, 8.786], [-1.533, 6.523, 10.457], [-0.66, 1.767, 10.468], [-3.569, 4.476, 10.551], [1.384, 3.879, 10.552], [-3.938, 6.967, 11.508], [-3.05, 2.223, 11.703], [-1.089, 4.109, 11.402], [-5.916, 5.069, 11.594], [-0.614, 1.739, 13.061], [-1.591, 6.527, 13.08], [-3.497, 4.608, 13.103], [1.299, 3.652, 13.084], [-3.984, 7.009, 14.436], [-3.016, 2.199, 14.511], [-1.1, 4.128, 14.424], [-5.927, 5.11, 14.473], [-3.511, 4.619, 15.877], [1.297, 3.652, 15.884], [-1.588, 6.543, 15.875], [-0.622, 1.732, 15.882], [-1.102, 4.135, 17.27], [-3.988, 7.024, 17.261], [-3.036, 2.222, 17.306], [-5.913, 5.098, 17.311], [-3.51, 4.616, 18.701], [1.293, 3.66, 18.704], [-1.584, 6.544, 18.702], [-0.628, 1.741, 18.692]]}}, {"contact_face": "(100)", "contact_strains_percent": [-3.2, -5.4], "area_angstrom2": 59.2, "formula": "Al24Si72Ti28", "electron_barrier_eV": 0.21, "hole_barrier_eV": 0.91, "interface_energy_J_per_m2": 0.21, "k_mesh": [4, 4, 1], "largest_force_eV_per_angstrom": 0.074, "relaxation_settled": true, "thickest_mixed_layer_angstrom": 0.4, "contact_atoms": 52, "contact_atoms_over_3.6_angstrom_from_the_semiconductors": 28, "structure_from_the_learned_potential": {"lattice_angstrom": [[7.693, 0.0, 0.0], [0.0, 7.693, 0.0], [-1.928, -1.928, 37.656]], "species": ["Al", "Al", "Al", "Al", "Ti", "Ti", "Ti", "Ti", "Si", "Al", "Al", "Al", "Ti", "Ti", "Ti", "Ti", "Si", "Si", "Si", "Si", "Si", "Si", "Si", "Si", "Si", "Si", "Si", "Si", "Si", "Si", "Si", "Si", "Si", "Si", "Si", "Si", "Si", "Si", "Si", "Si", "Si", "Si", "Si", "Si", "Si", "Si", "Si", "Si", "Si", "Si", "Si", "Si", "Si", "Si", "Si", "Si", "Si", "Si", "Si", "Si", "Si", "Si", "Si", "Si", "Si", "Si", "Si", "Si", "Si", "Si", "Si", "Si", "Si", "Si", "Si", "Si", "Si", "Si", "Si", "Si", "Si", "Si", "Si", "Si", "Ti", "Ti", "Ti", "Ti", "Al", "Si", "Si", "Si", "Ti", "Ti", "Al", "Al", "Ti", "Ti", "Al", "Al", "Ti", "Al", "Ti", "Al", "Ti", "Al", "Ti", "Al", "Ti", "Al", "Ti", "Al", "Ti", "Al", "Ti", "Al", "Ti", "Al", "Ti", "Al", "Ti", "Al", "Ti", "Al"], "cartesian_positions_angstrom": [[0.02, 7.698, -15.397], [3.842, 7.698, -15.397], [3.863, 3.852, -15.302], [7.693, 3.852, -15.302], [5.779, 1.959, -15.335], [1.932, 5.734, -15.334], [5.778, 5.747, -15.336], [1.932, 1.971, -15.335], [1.93, 7.703, -13.575], [5.775, 7.697, -13.544], [5.776, 3.855, -13.287], [1.931, 3.851, -13.272], [0.086, 1.776, -13.138], [0.092, 5.931, -13.136], [3.776, 1.775, -13.138], [3.77, 5.93, -13.135], [7.685, 3.851, -11.597], [3.875, 3.85, -11.596], [6.972, 7.698, -11.33], [4.578, 7.697, -11.328], [7.684, 1.952, -10.206], [3.864, 1.951, -10.207], [7.682, 5.751, -10.206], [3.86, 5.75, -10.207], [1.928, 1.907, -8.871], [1.925, 5.793, -8.87], [5.774, 1.988, -8.827], [5.771, 5.718, -8.827], [1.925, 3.849, -7.514], [5.773, 7.698, -7.52], [1.925, 7.696, -7.483], [5.772, 3.853, -7.426], [3.832, 3.847, -6.114], [3.858, 0.001, -6.131], [0.018, 3.847, -6.114], [-0.008, 0.0, -6.13], [3.846, 5.77, -4.76], [3.846, 1.923, -4.76], [0.0, 5.77, -4.76], [0.0, 1.923, -4.76], [5.77, 1.923, -3.4], [5.77, 5.77, -3.4], [1.923, 1.923, -3.4], [1.923, 5.77, -3.4], [5.77, 3.846, -2.04], [5.77, 7.693, -2.04], [1.923, 3.846, -2.04], [1.923, 7.693, -2.04], [0.0, 0.0, -0.68], [0.0, 3.846, -0.68], [3.846, 0.0, -0.68], [3.846, 3.846, -0.68], [0.0, 1.923, 0.68], [0.0, 5.77, 0.68], [3.846, 1.923, 0.68], [3.846, 5.77, 0.68], [1.923, 5.77, 2.04], [1.923, 1.923, 2.04], [5.77, 5.77, 2.04], [5.77, 1.923, 2.04], [1.923, 7.693, 3.4], [1.923, 3.846, 3.4], [5.77, 7.693, 3.4], [5.77, 3.846, 3.4], [3.846, 3.846, 4.76], [3.846, 0.0, 4.76], [0.0, 3.846, 4.76], [0.0, 0.0, 4.76], [3.844, 5.769, 6.133], [3.844, 1.923, 6.129], [7.69, 5.769, 6.082], [7.691, 1.923, 6.155], [5.807, 5.767, 7.457], [1.881, 5.763, 7.456], [5.751, 1.921, 7.52], [1.937, 1.917, 7.521], [5.77, 7.665, 8.839], [1.921, 7.66, 8.841], [5.769, 3.867, 8.84], [1.924, 3.864, 8.84], [3.846, 6.948, 10.013], [3.846, 4.586, 10.014], [-0.002, 7.659, 10.193], [-0.001, 3.864, 10.19], [5.665, 7.641, 11.795], [5.668, 3.894, 11.796], [2.021, 7.646, 11.798], [2.019, 3.894, 11.797], [7.689, 1.921, 11.912], [7.689, 5.773, 12.009], [3.844, 1.924, 12.183], [3.841, 5.77, 12.274], [-0.002, 7.683, 13.997], [-0.002, 3.856, 13.997], [5.789, 1.923, 13.954], [1.9, 1.923, 13.954], [3.845, 3.834, 14.033], [3.846, 0.013, 14.033], [5.773, 5.77, 14.031], [1.915, 5.77, 14.032], [5.776, 7.701, 16.093], [7.692, 5.769, 16.077], [5.777, 3.839, 16.093], [7.692, 1.923, 16.06], [1.915, 7.702, 16.093], [3.846, 5.769, 16.09], [1.915, 3.838, 16.093], [3.846, 1.923, 16.093], [3.848, 7.692, 18.16], [5.77, 5.769, 18.157], [3.848, 3.848, 18.16], [5.77, 1.923, 18.157], [7.694, 7.695, 18.152], [1.924, 5.769, 18.157], [7.694, 3.845, 18.153], [1.924, 1.923, 18.157], [1.925, 7.699, 20.216], [3.849, 5.77, 20.244], [1.925, 3.842, 20.216], [3.849, 1.924, 20.241], [5.773, 7.699, 20.217], [7.695, 5.77, 20.228], [5.774, 3.842, 20.217], [7.695, 1.923, 20.235]]}, "structure_relaxed_in_r2scan": {"lattice_angstrom": [[7.693, 0.0, 0.0], [0.0, 7.693, 0.0], [-1.929, -1.928, 37.674]], "species": ["Al", "Al", "Al", "Al", "Ti", "Ti", "Ti", "Ti", "Si", "Al", "Al", "Al", "Ti", "Ti", "Ti", "Ti", "Si", "Si", "Si", "Si", "Si", "Si", "Si", "Si", "Si", "Si", "Si", "Si", "Si", "Si", "Si", "Si", "Si", "Si", "Si", "Si", "Si", "Si", "Si", "Si", "Si", "Si", "Si", "Si", "Si", "Si", "Si", "Si", "Si", "Si", "Si", "Si", "Si", "Si", "Si", "Si", "Si", "Si", "Si", "Si", "Si", "Si", "Si", "Si", "Si", "Si", "Si", "Si", "Si", "Si", "Si", "Si", "Si", "Si", "Si", "Si", "Si", "Si", "Si", "Si", "Si", "Si", "Si", "Si", "Ti", "Ti", "Ti", "Ti", "Al", "Si", "Si", "Si", "Ti", "Ti", "Al", "Al", "Ti", "Ti", "Al", "Al", "Ti", "Al", "Ti", "Al", "Ti", "Al", "Ti", "Al", "Ti", "Al", "Ti", "Al", "Ti", "Al", "Ti", "Al", "Ti", "Al", "Ti", "Al", "Ti", "Al", "Ti", "Al"], "cartesian_positions_angstrom": [[0.032, 7.696, -15.393], [3.827, 7.697, -15.393], [3.858, 3.85, -15.324], [7.694, 3.85, -15.324], [5.776, 1.954, -15.346], [1.93, 5.726, -15.349], [5.776, 5.747, -15.346], [1.929, 1.975, -15.349], [1.929, 7.697, -13.556], [5.775, 7.696, -13.542], [5.776, 3.851, -13.313], [1.929, 3.849, -13.332], [0.068, 1.783, -13.132], [0.069, 5.917, -13.132], [3.79, 1.784, -13.133], [3.789, 5.916, -13.133], [7.737, 3.85, -11.594], [3.816, 3.85, -11.594], [6.955, 7.696, -11.344], [4.591, 7.696, -11.345], [7.694, 1.951, -10.227], [3.851, 1.951, -10.228], [7.694, 5.747, -10.227], [3.851, 5.748, -10.227], [1.926, 1.908, -8.868], [1.925, 5.788, -8.867], [5.772, 1.978, -8.842], [5.772, 5.72, -8.841], [1.925, 3.848, -7.51], [5.771, 7.695, -7.526], [1.925, 7.694, -7.482], [5.771, 3.849, -7.436], [3.83, 3.847, -6.117], [3.86, 0.0, -6.134], [0.018, 3.847, -6.118], [-0.011, 0.0, -6.134], [3.846, 5.77, -4.76], [3.846, 1.923, -4.76], [0.0, 5.77, -4.76], [0.0, 1.923, -4.76], [5.77, 1.923, -3.4], [5.77, 5.77, -3.4], [1.923, 1.923, -3.4], [1.923, 5.77, -3.4], [5.77, 3.846, -2.04], [5.77, 7.693, -2.04], [1.923, 3.846, -2.04], [1.923, 7.693, -2.04], [0.0, 0.0, -0.68], [0.0, 3.846, -0.68], [3.846, 0.0, -0.68], [3.846, 3.846, -0.68], [0.0, 1.923, 0.68], [0.0, 5.77, 0.68], [3.846, 1.923, 0.68], [3.846, 5.77, 0.68], [1.923, 5.77, 2.04], [1.923, 1.923, 2.04], [5.77, 5.77, 2.04], [5.77, 1.923, 2.04], [1.923, 7.693, 3.4], [1.923, 3.846, 3.4], [5.77, 7.693, 3.4], [5.77, 3.846, 3.4], [3.846, 3.846, 4.76], [3.846, 0.0, 4.76], [0.0, 3.846, 4.76], [0.0, 0.0, 4.76], [3.846, 5.769, 6.14], [3.846, 1.923, 6.138], [7.692, 5.769, 6.086], [7.692, 1.923, 6.145], [5.81, 5.768, 7.467], [1.882, 5.768, 7.466], [5.764, 1.922, 7.517], [1.927, 1.922, 7.517], [5.787, 7.68, 8.85], [1.906, 7.68, 8.85], [5.788, 3.857, 8.85], [1.905, 3.857, 8.85], [3.846, 6.933, 9.978], [3.846, 4.602, 9.978], [-0.0, 7.587, 10.244], [-0.0, 3.949, 10.243], [5.64, 7.624, 11.822], [5.64, 3.913, 11.822], [2.051, 7.624, 11.822], [2.051, 3.914, 11.822], [7.693, 1.922, 11.884], [7.691, 5.768, 12.013], [3.846, 1.922, 12.15], [3.846, 5.769, 12.264], [-0.0, 7.684, 13.971], [-0.0, 3.854, 13.971], [5.778, 1.922, 13.929], [1.914, 1.922, 13.929], [3.846, 3.83, 14.045], [3.846, 0.014, 14.045], [5.765, 5.769, 14.008], [1.927, 5.769, 14.008], [5.774, 7.701, 16.086], [7.693, 5.769, 16.062], [5.775, 3.837, 16.086], [7.693, 1.922, 16.052], [1.918, 7.701, 16.086], [3.846, 5.769, 16.096], [1.918, 3.836, 16.086], [3.847, 1.922, 16.102], [3.847, 7.691, 18.161], [5.772, 5.769, 18.148], [3.846, 3.846, 18.161], [5.769, 1.922, 18.147], [7.693, 7.7, 18.15], [1.921, 5.769, 18.148], [7.693, 3.838, 18.15], [1.924, 1.922, 18.147], [1.916, 7.699, 20.215], [3.847, 5.769, 20.25], [1.917, 3.839, 20.215], [3.847, 1.922, 20.246], [5.778, 7.698, 20.215], [7.694, 5.769, 20.226], [5.778, 3.839, 20.214], [7.693, 1.922, 20.24]]}}, {"contact_face": "(110)", "contact_strains_percent": [5.8, 2.0], "area_angstrom2": 74.0, "formula": "Al24Si100Ti34", "electron_barrier_eV": 0.28, "hole_barrier_eV": 0.83, "interface_energy_J_per_m2": 0.43, "rough_electron_barriers_at_the_semiconductors_upper_and_lower_faces_from_the_field_in_its_middle_eV": [0.23, 0.34], "k_mesh": [4, 4, 1], "largest_force_eV_per_angstrom": 0.112, "relaxation_settled": true, "thickest_mixed_layer_angstrom": 2.4, "contact_atoms": 58, "contact_atoms_over_3.6_angstrom_from_the_semiconductors": 30, "structure_from_the_learned_potential": {"lattice_angstrom": [[3.846, 7.693, 0.0], [-7.693, 3.846, 0.0], [3.553, -2.075, 39.484]], "species": ["Ti", "Ti", "Ti", "Ti", "Ti", "Ti", "Al", "Al", "Al", "Al", "Al", "Al", "Ti", "Ti", "Ti", "Ti", "Ti", "Ti", "Si", "Si", "Si", "Si", "Si", "Si", "Si", "Si", "Ti", "Si", "Si", "Ti", "Si", "Si", "Si", "Si", "Si", "Si", "Si", "Si", "Si", "Si", "Si", "Si", "Si", "Si", "Si", "Si", "Si", "Si", "Si", "Si", "Si", "Si", "Si", "Si", "Si", "Si", "Si", "Si", "Si", "Si", "Si", "Si", "Si", "Si", "Si", "Si", "Si", "Si", "Si", "Si", "Si", "Si", "Si", "Si", "Si", "Si", "Si", "Si", "Si", "Si", "Si", "Si", "Si", "Si", "Si", "Si", "Si", "Si", "Si", "Si", "Si", "Si", "Si", "Si", "Si", "Si", "Si", "Si", "Si", "Si", "Si", "Si", "Si", "Si", "Si", "Si", "Si", "Si", "Si", "Si", "Ti", "Si", "Si", "Si", "Si", "Si", "Ti", "Si", "Si", "Si", "Si", "Si", "Ti", "Ti", "Ti", "Ti", "Ti", "Ti", "Al", "Al", "Al", "Al", "Al", "Al", "Ti", "Ti", "Ti", "Ti", "Ti", "Ti", "Al", "Al", "Al", "Al", "Al", "Al", "Ti", "Ti", "Ti", "Ti", "Ti", "Ti", "Al", "Al", "Al", "Al", "Al", "Al"], "cartesian_positions_angstrom": [[0.001, 0.703, -16.989], [-0.631, 5.812, -16.972], [-3.202, 7.111, -16.957], [-5.128, 3.251, -16.945], [-2.548, 1.973, -16.924], [1.916, 4.523, -16.914], [-2.874, 4.527, -15.675], [1.65, 7.084, -15.646], [-0.946, 8.404, -15.65], [-3.483, 9.638, -15.629], [-5.456, 5.81, -15.614], [-0.331, 3.262, -15.437], [0.087, 0.57, -14.247], [-0.537, 6.004, -14.225], [-3.237, 6.996, -14.126], [-2.535, 1.734, -14.039], [-5.013, 3.347, -14.03], [2.019, 4.554, -13.993], [-2.326, 4.293, -13.27], [-1.258, 8.437, -13.152], [1.955, 7.004, -13.089], [-5.615, 5.804, -13.08], [-3.446, 9.728, -13.083], [-0.329, 2.252, -12.379], [0.081, 4.539, -12.21], [-4.212, 7.597, -11.762], [-1.947, 6.244, -11.653], [-3.854, 3.816, -11.584], [0.319, 7.791, -11.544], [-6.475, 3.972, -11.548], [-3.816, 9.607, -10.416], [-4.062, 5.747, -10.241], [0.088, 5.788, -10.19], [-3.722, 1.97, -10.148], [-0.125, 1.577, -10.085], [-1.92, 9.615, -8.948], [-1.968, 5.797, -8.898], [2.03, 5.799, -8.89], [-5.873, 5.764, -8.803], [-1.926, 1.92, -8.71], [-1.927, 7.717, -7.526], [-5.775, 3.809, -7.495], [1.928, 3.882, -7.503], [-1.912, 3.895, -7.478], [1.922, 7.662, -7.432], [-0.023, 7.684, -6.119], [-3.85, 3.85, -6.128], [-3.838, 7.695, -6.138], [-7.679, 3.835, -6.109], [0.012, 3.867, -6.126], [0.0, 9.616, -4.76], [-3.846, 5.77, -4.76], [-3.846, 9.616, -4.76], [0.0, 1.923, -4.76], [0.0, 5.77, -4.76], [1.923, 5.77, -3.4], [-1.923, 1.923, -3.4], [-1.923, 5.77, -3.4], [-1.923, 9.616, -3.4], [-5.77, 5.77, -3.4], [1.923, 7.693, -2.04], [-1.923, 3.846, -2.04], [-1.923, 7.693, -2.04], [-5.77, 3.846, -2.04], [-5.77, 7.693, -2.04], [-3.846, 7.693, -0.68], [-7.693, 3.846, -0.68], [0.0, 3.846, -0.68], [0.0, 7.693, -0.68], [-3.846, 3.846, -0.68], [-3.846, 9.616, 0.68], [0.0, 1.923, 0.68], [0.0, 5.77, 0.68], [0.0, 9.616, 0.68], [-3.846, 5.77, 0.68], [-1.923, 5.77, 2.04], [-1.923, 9.616, 2.04], [-5.77, 5.77, 2.04], [1.923, 5.77, 2.04], [-1.923, 1.923, 2.04], [-1.923, 7.693, 3.4], [-5.77, 3.846, 3.4], [-5.77, 7.693, 3.4], [1.923, 7.693, 3.4], [-1.923, 3.846, 3.4], [0.0, 3.846, 4.76], [0.0, 7.693, 4.76], [-3.846, 3.846, 4.76], [-3.846, 7.693, 4.76], [-3.846, 11.539, 4.76], [-0.016, 5.774, 6.112], [-0.008, 9.608, 6.108], [-3.862, 5.785, 6.135], [-3.842, 9.614, 6.128], [0.026, 1.912, 6.131], [-1.92, 1.886, 7.431], [-1.933, 5.831, 7.468], [-1.915, 9.641, 7.487], [1.904, 5.728, 7.469], [-5.766, 5.74, 7.561], [-1.94, 3.845, 8.687], [1.916, 7.641, 8.82], [-1.907, 7.755, 8.868], [1.903, 3.85, 8.917], [-5.718, 3.804, 8.939], [-0.173, 3.767, 10.186], [-3.698, 3.795, 10.209], [-3.861, 11.447, 10.212], [0.041, 7.731, 10.247], [-3.828, 7.755, 10.283], [1.49, 5.636, 10.938], [-3.34, 5.774, 11.444], [-0.563, 1.81, 11.439], [-3.003, 2.073, 11.722], [-3.702, 9.657, 11.755], [-0.979, 5.421, 11.851], [0.102, 7.546, 12.73], [0.911, 2.406, 13.191], [-4.705, 5.067, 13.227], [2.297, 6.48, 13.267], [-2.122, 8.708, 13.259], [-1.882, 3.724, 13.266], [-4.718, 7.76, 14.152], [-1.449, 1.314, 14.129], [-6.747, 3.53, 14.144], [-2.33, 6.188, 14.144], [0.299, 4.924, 14.204], [-4.023, 2.562, 14.204], [0.029, 7.587, 15.501], [0.685, 2.444, 15.697], [-4.468, 5.046, 15.721], [-2.54, 8.865, 15.724], [2.597, 6.299, 15.731], [-1.889, 3.754, 15.762], [-6.697, 3.756, 17.013], [-4.787, 7.576, 17.019], [-1.582, 1.176, 17.012], [-2.211, 6.314, 17.032], [-4.142, 2.46, 17.037], [0.359, 5.036, 17.036], [-4.456, 5.027, 18.427], [-2.548, 8.876, 18.415], [0.657, 2.464, 18.407], [2.604, 6.309, 18.415], [-1.894, 3.747, 18.428], [0.024, 7.593, 18.358], [-4.785, 7.578, 19.784], [-6.696, 3.76, 19.786], [0.355, 5.043, 19.775], [-1.588, 1.171, 19.77], [-2.213, 6.313, 19.79], [-4.145, 2.46, 19.776], [-4.458, 5.029, 21.198], [-2.539, 8.875, 21.141], [0.657, 2.463, 21.136], [2.603, 6.315, 21.139], [-1.888, 3.744, 21.153], [0.022, 7.591, 21.141]]}, "structure_relaxed_in_r2scan": {"lattice_angstrom": [[3.846, 7.693, 0.0], [-7.693, 3.846, 0.0], [3.542, -2.045, 39.479]], "species": ["Ti", "Ti", "Ti", "Ti", "Ti", "Ti", "Al", "Al", "Al", "Al", "Al", "Al", "Ti", "Ti", "Ti", "Ti", "Ti", "Ti", "Si", "Si", "Si", "Si", "Si", "Si", "Si", "Si", "Ti", "Si", "Si", "Ti", "Si", "Si", "Si", "Si", "Si", "Si", "Si", "Si", "Si", "Si", "Si", "Si", "Si", "Si", "Si", "Si", "Si", "Si", "Si", "Si", "Si", "Si", "Si", "Si", "Si", "Si", "Si", "Si", "Si", "Si", "Si", "Si", "Si", "Si", "Si", "Si", "Si", "Si", "Si", "Si", "Si", "Si", "Si", "Si", "Si", "Si", "Si", "Si", "Si", "Si", "Si", "Si", "Si", "Si", "Si", "Si", "Si", "Si", "Si", "Si", "Si", "Si", "Si", "Si", "Si", "Si", "Si", "Si", "Si", "Si", "Si", "Si", "Si", "Si", "Si", "Si", "Si", "Si", "Si", "Si", "Ti", "Si", "Si", "Si", "Si", "Si", "Ti", "Si", "Si", "Si", "Si", "Si", "Ti", "Ti", "Ti", "Ti", "Ti", "Ti", "Al", "Al", "Al", "Al", "Al", "Al", "Ti", "Ti", "Ti", "Ti", "Ti", "Ti", "Al", "Al", "Al", "Al", "Al", "Al", "Ti", "Ti", "Ti", "Ti", "Ti", "Ti", "Al", "Al", "Al", "Al", "Al", "Al"], "cartesian_positions_angstrom": [[0.012, 0.694, -16.993], [-0.634, 5.776, -16.983], [-3.193, 7.08, -16.944], [-5.119, 3.238, -16.929], [-2.541, 1.958, -16.937], [1.915, 4.5, -16.908], [-2.865, 4.493, -15.633], [1.637, 7.071, -15.654], [-0.935, 8.377, -15.661], [-3.496, 9.623, -15.641], [-5.444, 5.799, -15.618], [-0.327, 3.244, -15.488], [0.102, 0.59, -14.274], [-0.592, 5.959, -14.257], [-3.251, 7.046, -14.097], [-2.514, 1.769, -14.114], [-5.062, 3.277, -14.017], [1.984, 4.53, -13.979], [-2.314, 4.194, -13.197], [-1.238, 8.416, -13.164], [1.918, 7.023, -13.113], [-5.54, 5.791, -13.107], [-3.507, 9.719, -13.1], [-0.324, 2.295, -12.44], [0.085, 4.577, -12.202], [-4.272, 7.626, -11.745], [-1.958, 6.251, -11.729], [-3.92, 3.862, -11.543], [0.305, 7.789, -11.512], [-6.547, 4.006, -11.657], [-3.833, 9.65, -10.396], [-4.025, 5.781, -10.195], [0.053, 5.79, -10.168], [-3.719, 1.987, -10.148], [-0.115, 1.527, -10.077], [-1.925, 9.616, -8.942], [-1.972, 5.797, -8.869], [2.016, 5.795, -8.882], [-5.871, 5.765, -8.794], [-1.923, 1.937, -8.715], [-1.919, 7.723, -7.519], [-5.765, 3.81, -7.493], [1.92, 3.879, -7.494], [-1.905, 3.894, -7.462], [1.93, 7.67, -7.44], [-0.015, 7.685, -6.12], [-3.847, 3.847, -6.122], [-3.838, 7.696, -6.138], [-7.674, 3.837, -6.11], [0.013, 3.867, -6.113], [0.0, 9.616, -4.76], [-3.846, 5.77, -4.76], [-3.846, 9.616, -4.76], [0.0, 1.923, -4.76], [0.0, 5.77, -4.76], [1.923, 5.77, -3.4], [-1.923, 1.923, -3.4], [-1.923, 5.77, -3.4], [-1.923, 9.616, -3.4], [-5.77, 5.77, -3.4], [1.923, 7.693, -2.04], [-1.923, 3.846, -2.04], [-1.923, 7.693, -2.04], [-5.77, 3.846, -2.04], [-5.77, 7.693, -2.04], [-3.846, 7.693, -0.68], [-7.693, 3.846, -0.68], [0.0, 3.846, -0.68], [0.0, 7.693, -0.68], [-3.846, 3.846, -0.68], [-3.846, 9.616, 0.68], [0.0, 1.923, 0.68], [0.0, 5.77, 0.68], [0.0, 9.616, 0.68], [-3.846, 5.77, 0.68], [-1.923, 5.77, 2.04], [-1.923, 9.616, 2.04], [-5.77, 5.77, 2.04], [1.923, 5.77, 2.04], [-1.923, 1.923, 2.04], [-1.923, 7.693, 3.4], [-5.77, 3.846, 3.4], [-5.77, 7.693, 3.4], [1.923, 7.693, 3.4], [-1.923, 3.846, 3.4], [0.0, 3.846, 4.76], [0.0, 7.693, 4.76], [-3.846, 3.846, 4.76], [-3.846, 7.693, 4.76], [-3.846, 11.539, 4.76], [-0.014, 5.772, 6.119], [-0.01, 9.608, 6.106], [-3.865, 5.783, 6.131], [-3.85, 9.614, 6.138], [0.029, 1.911, 6.117], [-1.912, 1.885, 7.415], [-1.938, 5.834, 7.465], [-1.918, 9.636, 7.487], [1.894, 5.734, 7.499], [-5.771, 5.73, 7.544], [-1.959, 3.844, 8.67], [1.904, 7.674, 8.829], [-1.917, 7.755, 8.873], [1.887, 3.811, 8.913], [-5.738, 3.804, 8.931], [-0.197, 3.782, 10.167], [-3.718, 3.769, 10.188], [-3.863, 11.465, 10.23], [0.027, 7.778, 10.256], [-3.842, 7.726, 10.268], [1.484, 5.693, 10.921], [-3.318, 5.748, 11.409], [-0.584, 1.844, 11.427], [-3.035, 2.065, 11.742], [-3.693, 9.629, 11.736], [-0.974, 5.414, 11.854], [0.128, 7.526, 12.762], [0.908, 2.4, 13.202], [-4.663, 5.056, 13.228], [2.329, 6.471, 13.262], [-2.106, 8.73, 13.25], [-1.882, 3.74, 13.311], [-4.71, 7.729, 14.187], [-1.459, 1.301, 14.122], [-6.73, 3.561, 14.174], [-2.28, 6.218, 14.17], [0.306, 4.939, 14.197], [-4.014, 2.542, 14.202], [0.05, 7.601, 15.522], [0.691, 2.45, 15.704], [-4.45, 5.065, 15.725], [-2.531, 8.882, 15.718], [2.616, 6.283, 15.73], [-1.871, 3.762, 15.78], [-6.691, 3.755, 17.003], [-4.782, 7.587, 17.012], [-1.57, 1.178, 17.001], [-2.209, 6.334, 17.025], [-4.134, 2.469, 17.035], [0.368, 5.047, 17.026], [-4.45, 5.036, 18.426], [-2.539, 8.886, 18.416], [0.655, 2.469, 18.409], [2.601, 6.317, 18.415], [-1.89, 3.755, 18.436], [0.033, 7.598, 18.362], [-4.792, 7.58, 19.769], [-6.695, 3.772, 19.774], [0.354, 5.053, 19.775], [-1.583, 1.179, 19.77], [-2.214, 6.324, 19.787], [-4.144, 2.466, 19.77], [-4.456, 5.037, 21.172], [-2.538, 8.879, 21.13], [0.652, 2.467, 21.131], [2.595, 6.323, 21.126], [-1.89, 3.756, 21.143], [0.024, 7.596, 21.128]]}}], "notes_on_the_results": {"notes": ["the chemical potentials given are in the middle of the range that the two crystals allow; the search could add or remove atoms at those, as if from a reservoir, and the interface energy includes what that gained; had the two crystals been their only source, with pure elements left over, the same cells would give about 0.7 J/m², or less if those elements reacted in turn", "in 3 of its 4 cells the two crystals have mixed, so the interface isn't abrupt: the barrier there is that of the mixed layer found, and not of the contact's own crystal and face, and the interface energy includes the heat of that reaction, as far as this thin cell and short search let it go"]}, "run_times": ["structure search with the learned potential PET-MAD, 7 runs (85 to 173 atoms): 454 to 1,116 s each on 16 vCPUs (AMD EPYC, Intel Xeon).", "r²SCAN relaxation in our DFT code, 4 runs (85 to 173 atoms): 73 to 182 s each on 16 vCPUs (AMD EPYC).", "r²SCAN single point in our DFT code (173 atoms): 433 s on 16 vCPUs (AMD EPYC).", "r²SCAN single point in our DFT code, 3 runs (85 to 158 atoms): 56 to 122 s each on 16 vCPUs (AMD EPYC)."]}